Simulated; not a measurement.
{"formula": "C10H14B2Cl4N2O4Pt", "space_group": "P-1", "property": "electric field gradients and quadrupole couplings", "method": {"name": "r²SCAN+rVV10", "program": "dft", "known_error": "In our tests on 74 crystals, 83 quadrupole couplings of various elements lay typically 10% from the measured ones, and within 25% four times in five, though small ones can be far off."}, "notes": ["The gradients are for atoms at rest. Vzz is the tensor's principal value of largest size. A coupling is the size of eQVzz/h, for the isotope's tabulated quadrupole moment Q (Stone, IAEA, INDC(NDS)-0833, 2021). A site's number counts its element's sites in the structure's order.", "Spin–orbit coupling is left out, which can move the gradients at and beside Pt. In our tests it moved some heavy elements' by next to nothing, and Bi's in Bi₂Se₃ by over half.", "Our tests had no ²H, and no ¹⁴N in a molecule. Where water or a CH₃, NH₃ or NH₄ group turns, a measured coupling is an average, and can be far smaller.", "The remaining notes are on the crystal's structure and ground state.", "In a crystal of molecules, the gap in r²SCAN+rVV10 was typically 35 to 45% narrower than by G₀W₀ in our tests.", "With spin–orbit coupling a gap in r²SCAN+rVV10 is usually too narrow, so it needn't be nearer the real one than the gap without."], "structure": {"cell": {"a": 7.152, "b": 7.74, "c": 8.105, "alpha": 69.99, "beta": 77.37, "gamma": 83.76}, "sites": [["N", "2i", 0.3674, 0.1594, 0.5936], ["H", "2i", 0.0544, 0.6103, 0.1695], ["H", "2i", 0.1641, 0.2973, 0.0417], ["H", "2i", 0.1835, 0.2451, 0.414], ["H", "2i", 0.1924, 0.7133, 0.4464], ["H", "2i", 0.2653, 0.0738, 0.6849], ["H", "2i", 0.4267, 0.4516, 0.1771], ["H", "2i", 0.4473, 0.9194, 0.2282], ["Pt", "1a", 0, 0, 0], ["B", "2i", 0.2046, 0.4832, 0.7966], ["C", "2i", 0.3249, 0.2599, 0.4336], ["C", "2i", 0.3269, 0.7193, 0.4842], ["C", "2i", 0.3613, 0.6147, 0.6539], ["C", "2i", 0.4604, 0.3731, 0.3067], ["C", "2i", 0.4645, 0.8338, 0.3614], ["O", "2i", 0.0393, 0.4745, 0.7434], ["O", "2i", 0.2531, 0.388, 0.9569], ["Cl", "2i", 0.0262, 0.0531, 0.2575], ["Cl", "2i", 0.2799, 0.8209, 0.0069]], "relaxed_in": "r²SCAN+rVV10", "starting_structure": "a measured one from the Crystallography Open Database"}, "values": {"sites": {"N": {"Vzz_1e21_V_per_m2": 1.49, "asymmetry": 0.3, "isotope": "14N", "quadrupole_coupling_size_MHz": 0.735, "highest_NQR_line_MHz": 0.607}, "H1": {"Vzz_1e21_V_per_m2": 3.78, "asymmetry": 0.06, "isotope": "2H", "quadrupole_coupling_size_MHz": 0.261, "highest_NQR_line_MHz": 0.2}, "H2": {"Vzz_1e21_V_per_m2": 3.85, "asymmetry": 0.05, "isotope": "2H", "quadrupole_coupling_size_MHz": 0.266, "highest_NQR_line_MHz": 0.203}, "H3": {"Vzz_1e21_V_per_m2": 2.77, "asymmetry": 0.08, "isotope": "2H", "quadrupole_coupling_size_MHz": 0.191, "highest_NQR_line_MHz": 0.147}, "H4": {"Vzz_1e21_V_per_m2": 2.84, "asymmetry": 0.04, "isotope": "2H", "quadrupole_coupling_size_MHz": 0.196, "highest_NQR_line_MHz": 0.149}, "H5": {"Vzz_1e21_V_per_m2": 2.97, "asymmetry": 0.12, "isotope": "2H", "quadrupole_coupling_size_MHz": 0.205, "highest_NQR_line_MHz": 0.16}, "H6": {"Vzz_1e21_V_per_m2": 2.78, "asymmetry": 0.05, "isotope": "2H", "quadrupole_coupling_size_MHz": 0.192, "highest_NQR_line_MHz": 0.147}, "H7": {"Vzz_1e21_V_per_m2": 2.73, "asymmetry": 0.07, "isotope": "2H", "quadrupole_coupling_size_MHz": 0.188, "highest_NQR_line_MHz": 0.144}, "Pt": {"Vzz_1e21_V_per_m2": null}, "B": {"Vzz_1e21_V_per_m2": 2.96, "asymmetry": 0.28, "isotope": "11B", "quadrupole_coupling_size_MHz": 2.9, "highest_NQR_line_MHz": 1.47}, "C1": {"Vzz_1e21_V_per_m2": -3.53, "asymmetry": 0.66}, "C2": {"Vzz_1e21_V_per_m2": 3.55, "asymmetry": 0.2}, "C3": {"Vzz_1e21_V_per_m2": 5.01, "asymmetry": 0.39}, "C4": {"Vzz_1e21_V_per_m2": 3.64, "asymmetry": 0.23}, "C5": {"Vzz_1e21_V_per_m2": -3.7, "asymmetry": 0.72}, "O1": {"Vzz_1e21_V_per_m2": 11.1, "asymmetry": 0.1, "isotope": "17O", "quadrupole_coupling_size_MHz": 6.85, "highest_NQR_line_MHz": 2.05}, "O2": {"Vzz_1e21_V_per_m2": 11.1, "asymmetry": 0.09, "isotope": "17O", "quadrupole_coupling_size_MHz": 6.87, "highest_NQR_line_MHz": 2.06}, "Cl1": {"Vzz_1e21_V_per_m2": 19.5, "asymmetry": 0.36, "Vzz_axis": "towards a neighbouring Pt", "isotope": "35Cl", "quadrupole_coupling_size_MHz": 38.5, "highest_NQR_line_MHz": 19.7}, "Cl2": {"Vzz_1e21_V_per_m2": 20.0, "asymmetry": 0.33, "Vzz_axis": "towards a neighbouring Pt", "isotope": "35Cl", "quadrupole_coupling_size_MHz": 39.6, "highest_NQR_line_MHz": 20.1}}}, "ground_state": {"method": "r²SCAN+rVV10", "program": "dft", "energy_above_hull_meV_per_atom": 195, "magnetic_order": "none"}, "notes_on_the_results": {"notes": ["In 10²¹ V/m², Vzz comes out as −6.75 (asymmetry 0.68) at Pt. That isn't given as a value, since it's what is left of large parts that cancel, on which our codes have disagreed.", "By Löwdin's projections, Cl1's p orbital along the axis of Vzz holds 1.62 electrons, and the two across it 1.93 each on average; Cl2's p orbital along the axis of Vzz holds 1.61 electrons, and the two across it 1.94 each on average. These counts move charge from anions to cations, so they compare only between sites with like neighbours, and to about 0.03 electron. In our tests such counts followed large changes of a gradient, but not always those of about 10%.", "The remaining notes are on the crystal's structure and ground state.", "Its volume ends 7% smaller than in the measured structure from which it began. The calculation leaves out thermal and zero-point expansion."]}, "run_times": {"this_property": ["r²SCAN+rVV10 single point with electric field gradients (37 atoms, 112 k-points): 25 s on 16 vCPUs (Intel Xeon).", "r²SCAN+rVV10 single point (37 atoms, 112 k-points): 43 s on 16 vCPUs (Intel Xeon).", "Together these used 18 vCPU-minutes."]}}